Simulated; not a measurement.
{"formula": "Ag2Au6Si", "space_group": "P-62m", "property": "Bader charges", "method": {"name": "r²SCAN, with Bader's analysis of the density", "program": "our DFT code", "known_error": "In our tests on over 100 crystals, our DFT code's and VASP's mean charges of an element differed by 0.01 e in the median, and by about 0.3 e at most, in perchlorates, where our DFT code's match a calculation with all the electrons."}, "notes": ["Sites are numbered by element in the order of the structure's list, and are given only where an element's atoms differ by 0.05 e or more.", "A Bader charge is not an oxidation state: in a salt it's usually smaller, and in an alloy it also counts how the atoms share the space.", "Our own script averages the atoms' charges, and gives any maximum of the density on a bond between two like atoms of a non-metal or metalloid to those atoms.", "Electrons between the atoms, as in an electride, count as an atom's unless the density has a maximum there.", "The values leave out spin–orbit coupling."], "structure": {"cell": {"a": 7.989, "c": 2.831}, "sites": [["Ag", "2c", "1/3", "2/3", 0], ["Au", "3f", 0.2697, 0, 0], ["Au", "3g", 0.6039, 0, 0.5], ["Si", "1b", 0, 0, 0.5]], "relaxed_in": "r²SCAN", "starting_structure": "a calculated one from the Alexandria database"}, "values": {"mean_charges_e": {"Ag": 0.24, "Au": -0.22, "Si": 0.86}, "charges_of_unlike_sites_e": {"Au1": -0.29, "Au2": -0.16}, "mean_basin_volumes_Å3": {"Ag": 15.4, "Au": 19.0, "Si": 11.6}}, "ground_state": {"method": "r²SCAN", "program": "our DFT code", "energy_above_hull_meV_per_atom": 77, "magnetic_order": "none"}, "run_times": {"this_property": ["Our DFT code, r²SCAN single point with Bader charges (9 atoms, 833 k-points): 42 s on 4 vCPUs (Intel Xeon)."]}}